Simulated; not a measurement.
{"series": "Core levels after adsorption of SiH2Cl2 on the metals, nitrides and oxides that meet in selective deposition", "what_changes": "the surface", "about": "These values are gathered from the members' own records, and the series may have further members that aren't given here. A pair of members is compared in the methods that have both. The methods disagree on it if two put it in opposite orders, each by more than any stated margin, and it's otherwise too close to tell if one is within that margin. Signs are counted likewise. A percentage is null where the mean size is within the margin. Agreement between methods doesn't show that they're right.", "quantities": [{"quantity": "Si 2p3/2 binding energy from the Fermi level, in eV", "methods_and_checks": ["Plane-wave PAW DFT in VASP 6.6.1, as the difference of total energies with and without a core hole, corrected on a surface for the hole's periodic images. Each functional takes the same structure, which r²SCAN+rVV10 in our DFT code relaxed, mostly from a learned potential's proposal. Each element's binding energies are tied to one measured line, so the functionals' agreement on their size shows little, and it's their changes between members that test them. The runs have a frozen core, and on our test molecules r²SCAN's 2p shifts of Al, Si, P and S were on average 6 to 7% larger than all-electron PySCF's, by up to 0.6 eV, and some metals' were off by as large a share or more. A small shift whose initial- and final-state parts nearly cancel can be off by a larger one. A member with unlike atoms of an element gives the sort that its note names. Unless the quantity names an element, that atom can be of another element from one member to the next, as the one that binds comes first. Outside metals each face has its own zero, its vacuum level, so a change of binding energy between faces includes that of their potentials, and spectra wouldn't show it as it stands. Members can differ in their site and coverage, and their own records have the known errors."], "members": [{"member": "bare Cu(111)", "note": "2p3/2 of Si in SiH2Cl2, bonded to 2 H and 2 Cl, and to 2 Cu of the surface; its sort is unchecked against measurements", "r²SCAN": 101.41, "RPBE": 101.35, "PBEsol": 101.34}, {"member": "Ru(0001), with a quarter layer of O in hcp hollows (2×2)", "note": "2p3/2 of Si in SiH2Cl2, bonded to 2 H and 2 Cl; its sort is unchecked against measurements", "r²SCAN": 102.0, "RPBE": 101.88, "PBEsol": 101.77}, {"member": "bare Mo(110)", "note": "2p3/2 of Si in SiH2Cl2, bonded to 2 H and 2 Cl, and to 3 Mo of the surface; its sort is unchecked against measurements", "r²SCAN": 101.03, "RPBE": 101.0, "PBEsol": 101.01}, {"member": "bare W(110)", "note": "2p3/2 of Si in SiH2Cl2, bonded to 2 H and 2 Cl, and to 4 W of the surface; its sort is unchecked against measurements", "r²SCAN": 101.1, "RPBE": 101.05, "PBEsol": 101.06}, {"member": "bare TiN(100)", "note": "2p3/2 of Si in SiH2Cl2, bonded to 2 H and 2 Cl, and to N of the surface; its sort is unchecked against measurements", "r²SCAN": 101.93, "RPBE": 101.78, "PBEsol": 101.74}], "agreement": {"margin": 0.1, "all methods": {"on_each_member's_sign": {"agree": 5, "disagree": 0}, "on_each_pair's_order": {"agree": 8, "disagree": 0, "too_close_to_tell": 2}}, "RPBE against r²SCAN": {"on_each_member's_sign": {"agree": 5, "disagree": 0}, "on_each_pair's_order": {"agree": 8, "disagree": 0, "too_close_to_tell": 2}, "mean_difference": -0.082, "mean_absolute_difference_as_percent_of_the_mean_size": 0.1, "mean_absolute_difference_in_changes_between_members_as_percent_of_their_mean_size": 11.2}, "PBEsol against r²SCAN": {"on_each_member's_sign": {"agree": 5, "disagree": 0}, "on_each_pair's_order": {"agree": 8, "disagree": 0, "too_close_to_tell": 2}, "mean_difference": -0.11, "mean_absolute_difference_as_percent_of_the_mean_size": 0.1, "mean_absolute_difference_in_changes_between_members_as_percent_of_their_mean_size": 20.6}}}, {"quantity": "shift from free SiH2Cl2's Si bonded to 2 H and 2 Cl, in eV", "methods_and_checks": ["Plane-wave PAW DFT in VASP 6.6.1, as the difference of total energies with and without a core hole, corrected on a surface for the hole's periodic images. Each functional takes the same structure, which r²SCAN+rVV10 in our DFT code relaxed, mostly from a learned potential's proposal. Each element's binding energies are tied to one measured line, so the functionals' agreement on their size shows little, and it's their changes between members that test them. The runs have a frozen core, and on our test molecules r²SCAN's 2p shifts of Al, Si, P and S were on average 6 to 7% larger than all-electron PySCF's, by up to 0.6 eV, and some metals' were off by as large a share or more. A small shift whose initial- and final-state parts nearly cancel can be off by a larger one. A member with unlike atoms of an element gives the sort that its note names. Unless the quantity names an element, that atom can be of another element from one member to the next, as the one that binds comes first. Outside metals each face has its own zero, its vacuum level, so a change of binding energy between faces includes that of their potentials, and spectra wouldn't show it as it stands. Members can differ in their site and coverage, and their own records have the known errors."], "members": [{"member": "bare Cu(111)", "note": "2p3/2 of Si in SiH2Cl2, bonded to 2 H and 2 Cl, and to 2 Cu of the surface; counted from free SiH2Cl2's Si bonded to 2 H and 2 Cl; its sort is unchecked against measurements", "r²SCAN": -2.59, "RPBE": -2.73, "PBEsol": -2.47}, {"member": "Ru(0001), with a quarter layer of O in hcp hollows (2×2)", "note": "2p3/2 of Si in SiH2Cl2, bonded to 2 H and 2 Cl; counted from free SiH2Cl2's Si bonded to 2 H and 2 Cl; its sort is unchecked against measurements", "r²SCAN": -1.64, "RPBE": -1.79, "PBEsol": -1.66}, {"member": "bare Mo(110)", "note": "2p3/2 of Si in SiH2Cl2, bonded to 2 H and 2 Cl, and to 3 Mo of the surface; counted from free SiH2Cl2's Si bonded to 2 H and 2 Cl; its sort is unchecked against measurements", "r²SCAN": -3.18, "RPBE": -3.25, "PBEsol": -2.99}, {"member": "bare W(110)", "note": "2p3/2 of Si in SiH2Cl2, bonded to 2 H and 2 Cl, and to 4 W of the surface; counted from free SiH2Cl2's Si bonded to 2 H and 2 Cl; its sort is unchecked against measurements", "r²SCAN": -2.84, "RPBE": -2.95, "PBEsol": -2.76}, {"member": "bare TiN(100)", "note": "2p3/2 of Si in SiH2Cl2, bonded to 2 H and 2 Cl, and to N of the surface; counted from free SiH2Cl2's Si bonded to 2 H and 2 Cl; its sort is unchecked against measurements", "r²SCAN": -4.21, "RPBE": -4.29, "PBEsol": -4.09}, {"member": "hydroxylated α-Al₂O₃(0001), with 15.3 bridging OH per nm²", "note": "2p3/2 of Si in SiH2Cl2, bonded to 2 H and 2 Cl, and to O of the surface; counted from free SiH2Cl2's Si bonded to 2 H and 2 Cl; its sort is unchecked against measurements", "r²SCAN": -2.5, "HSE06": -2.47, "PBEsol": -2.54}], "agreement": {"margin": 0.1, "all methods": {"on_each_member's_sign": {"agree": 6, "disagree": 0}, "on_each_pair's_order": {"agree": 14, "disagree": 0, "too_close_to_tell": 1}}, "PBEsol against r²SCAN": {"on_each_member's_sign": {"agree": 6, "disagree": 0}, "on_each_pair's_order": {"agree": 14, "disagree": 0, "too_close_to_tell": 1}, "mean_difference": 0.075, "mean_absolute_difference_as_percent_of_the_mean_size": 3.4, "mean_absolute_difference_in_changes_between_members_as_percent_of_their_mean_size": 10.6}, "RPBE against r²SCAN": {"on_each_member's_sign": {"agree": 5, "disagree": 0}, "on_each_pair's_order": {"agree": 10, "disagree": 0}, "mean_difference": -0.11, "mean_absolute_difference_as_percent_of_the_mean_size": 3.8, "mean_absolute_difference_in_changes_between_members_as_percent_of_their_mean_size": 3.8}}}, {"quantity": "Cl 2p3/2 binding energy from the Fermi level, in eV", "methods_and_checks": ["Plane-wave PAW DFT in VASP 6.6.1, as the difference of total energies with and without a core hole, corrected on a surface for the hole's periodic images. Each functional takes the same structure, which r²SCAN+rVV10 in our DFT code relaxed, mostly from a learned potential's proposal. Each element's binding energies are tied to one measured line, so the functionals' agreement on their size shows little, and it's their changes between members that test them. The runs have a frozen core, and on our test molecules r²SCAN's 2p shifts of Al, Si, P and S were on average 6 to 7% larger than all-electron PySCF's, by up to 0.6 eV, and some metals' were off by as large a share or more. A small shift whose initial- and final-state parts nearly cancel can be off by a larger one. A member with unlike atoms of an element gives the sort that its note names. Unless the quantity names an element, that atom can be of another element from one member to the next, as the one that binds comes first. Outside metals each face has its own zero, its vacuum level, so a change of binding energy between faces includes that of their potentials, and spectra wouldn't show it as it stands. Members can differ in their site and coverage, and their own records have the known errors."], "members": [{"member": "bare Cu(111)", "note": "2p3/2 of Cl in SiH2Cl2, bonded to Si; its sort is unchecked against measurements", "r²SCAN": 199.24, "RPBE": 199.23, "PBEsol": 199.18}, {"member": "Ru(0001), with a quarter layer of O in hcp hollows (2×2)", "note": "2p3/2 of Cl in SiH2Cl2, bonded to Si, and to Ru of the surface; its sort is unchecked against measurements", "r²SCAN": 200.0, "RPBE": 199.97, "PBEsol": 199.9}, {"member": "bare Mo(110)", "note": "2p3/2 of Cl in SiH2Cl2, bonded to Si, and to Mo of the surface; its sort is unchecked against measurements", "r²SCAN": 198.88, "RPBE": 198.9, "PBEsol": 198.9}, {"member": "bare W(110)", "note": "2p3/2 of Cl in SiH2Cl2, bonded to Si, and to W of the surface; its sort is unchecked against measurements", "r²SCAN": 198.89, "RPBE": 198.94, "PBEsol": 198.95}, {"member": "bare TiN(100)", "note": "2p3/2 of Cl in SiH2Cl2, bonded to Si, and to Ti of the surface; its sort is unchecked against measurements", "r²SCAN": 199.94, "RPBE": 199.83, "PBEsol": 199.78}], "agreement": {"margin": 0.1, "all methods": {"on_each_member's_sign": {"agree": 5, "disagree": 0}, "on_each_pair's_order": {"agree": 8, "disagree": 0, "too_close_to_tell": 2}}, "RPBE against r²SCAN": {"on_each_member's_sign": {"agree": 5, "disagree": 0}, "on_each_pair's_order": {"agree": 8, "disagree": 0, "too_close_to_tell": 2}, "mean_difference": -0.016, "mean_absolute_difference_as_percent_of_the_mean_size": 0.0, "mean_absolute_difference_in_changes_between_members_as_percent_of_their_mean_size": 11.2}, "PBEsol against r²SCAN": {"on_each_member's_sign": {"agree": 5, "disagree": 0}, "on_each_pair's_order": {"agree": 8, "disagree": 0, "too_close_to_tell": 2}, "mean_difference": -0.048, "mean_absolute_difference_as_percent_of_the_mean_size": 0.0, "mean_absolute_difference_in_changes_between_members_as_percent_of_their_mean_size": 17.0}}}, {"quantity": "shift from free SiH2Cl2's Cl bonded to Si, in eV", "methods_and_checks": ["Plane-wave PAW DFT in VASP 6.6.1, as the difference of total energies with and without a core hole, corrected on a surface for the hole's periodic images. Each functional takes the same structure, which r²SCAN+rVV10 in our DFT code relaxed, mostly from a learned potential's proposal. Each element's binding energies are tied to one measured line, so the functionals' agreement on their size shows little, and it's their changes between members that test them. The runs have a frozen core, and on our test molecules r²SCAN's 2p shifts of Al, Si, P and S were on average 6 to 7% larger than all-electron PySCF's, by up to 0.6 eV, and some metals' were off by as large a share or more. A small shift whose initial- and final-state parts nearly cancel can be off by a larger one. A member with unlike atoms of an element gives the sort that its note names. Unless the quantity names an element, that atom can be of another element from one member to the next, as the one that binds comes first. Outside metals each face has its own zero, its vacuum level, so a change of binding energy between faces includes that of their potentials, and spectra wouldn't show it as it stands. Members can differ in their site and coverage, and their own records have the known errors."], "members": [{"member": "bare Cu(111)", "note": "2p3/2 of Cl in SiH2Cl2, bonded to Si; counted from free SiH2Cl2's Cl bonded to Si; its sort is unchecked against measurements", "r²SCAN": -2.36, "RPBE": -2.54, "PBEsol": -2.35}, {"member": "Ru(0001), with a quarter layer of O in hcp hollows (2×2)", "note": "2p3/2 of Cl in SiH2Cl2, bonded to Si, and to Ru of the surface; counted from free SiH2Cl2's Cl bonded to Si; its sort is unchecked against measurements", "r²SCAN": -1.25, "RPBE": -1.39, "PBEsol": -1.26}, {"member": "bare Mo(110)", "note": "2p3/2 of Cl in SiH2Cl2, bonded to Si, and to Mo of the surface; counted from free SiH2Cl2's Cl bonded to Si; its sort is unchecked against measurements", "r²SCAN": -2.95, "RPBE": -3.04, "PBEsol": -2.81}, {"member": "bare W(110)", "note": "2p3/2 of Cl in SiH2Cl2, bonded to Si, and to W of the surface; counted from free SiH2Cl2's Cl bonded to Si; its sort is unchecked against measurements", "r²SCAN": -2.65, "RPBE": -2.76, "PBEsol": -2.59}, {"member": "bare TiN(100)", "note": "2p3/2 of Cl in SiH2Cl2, bonded to Si, and to Ti of the surface; counted from free SiH2Cl2's Cl bonded to Si; its sort is unchecked against measurements", "r²SCAN": -3.81, "RPBE": -3.93, "PBEsol": -3.77}, {"member": "hydroxylated α-Al₂O₃(0001), with 15.3 bridging OH per nm²", "note": "2p3/2 of Cl in SiH2Cl2, bonded to Si; counted from free SiH2Cl2's Cl bonded to Si; its sort is unchecked against measurements", "r²SCAN": -3.63, "HSE06": -3.68, "PBEsol": -3.57}], "agreement": {"margin": 0.1, "all methods": {"on_each_member's_sign": {"agree": 6, "disagree": 0}, "on_each_pair's_order": {"agree": 15, "disagree": 0}}, "PBEsol against r²SCAN": {"on_each_member's_sign": {"agree": 6, "disagree": 0}, "on_each_pair's_order": {"agree": 15, "disagree": 0}, "mean_difference": 0.05, "mean_absolute_difference_as_percent_of_the_mean_size": 1.9, "mean_absolute_difference_in_changes_between_members_as_percent_of_their_mean_size": 5.4}, "RPBE against r²SCAN": {"on_each_member's_sign": {"agree": 5, "disagree": 0}, "on_each_pair's_order": {"agree": 10, "disagree": 0}, "mean_difference": -0.128, "mean_absolute_difference_as_percent_of_the_mean_size": 4.9, "mean_absolute_difference_in_changes_between_members_as_percent_of_their_mean_size": 3.7}}}, {"quantity": "shift from the substrate's own line, of a surface atom that the species has changed, in eV", "methods_and_checks": ["Plane-wave PAW DFT in VASP 6.6.1, as the difference of total energies with and without a core hole, corrected on a surface for the hole's periodic images. Each functional takes the same structure, which r²SCAN+rVV10 in our DFT code relaxed, mostly from a learned potential's proposal. Each element's binding energies are tied to one measured line, so the functionals' agreement on their size shows little, and it's their changes between members that test them. The runs have a frozen core, and on our test molecules r²SCAN's 2p shifts of Al, Si, P and S were on average 6 to 7% larger than all-electron PySCF's, by up to 0.6 eV, and some metals' were off by as large a share or more. A small shift whose initial- and final-state parts nearly cancel can be off by a larger one. A member with unlike atoms of an element gives the sort that its note names. Unless the quantity names an element, that atom can be of another element from one member to the next, as the one that binds comes first. Outside metals each face has its own zero, its vacuum level, so a change of binding energy between faces includes that of their potentials, and spectra wouldn't show it as it stands. Members can differ in their site and coverage, and their own records have the known errors."], "members": [{"member": "bare Cu(111)", "note": "2p3/2 of surface Cu bonded to H and 9 Cu, and to Si of the species; its sort is unchecked against measurements", "r²SCAN": 0.62, "RPBE": 0.61, "PBEsol": 0.63}, {"member": "Ru(0001), with a quarter layer of O in hcp hollows (2×2)", "note": "3d5/2 of surface Ru bonded to 9 Ru, and to Cl of the species; its sort is unchecked against measurements", "r²SCAN": -0.4, "RPBE": -0.37, "PBEsol": -0.33}, {"member": "bare Mo(110)", "note": "3d5/2 of surface Mo bonded to H and 10 Mo, and to Si of the species; its sort is unchecked against measurements", "r²SCAN": -0.25, "RPBE": -0.25, "PBEsol": -0.26}, {"member": "bare W(110)", "note": "4f7/2 of surface W bonded to H and 10 W, and to Si of the species; its sort is unchecked against measurements", "r²SCAN": -0.32, "RPBE": -0.3, "PBEsol": -0.31}, {"member": "bare TiN(100)", "note": "2p3/2 of surface Ti bonded to 5 N, and to Cl of the species; its sort is unchecked against measurements", "r²SCAN": -0.01, "RPBE": -0.02, "PBEsol": -0.02}, {"member": "hydroxylated α-Al₂O₃(0001), with 15.3 bridging OH per nm²", "note": "1s of surface O bonded to H and Al, and to Si of the species; its sort is unchecked against measurements", "r²SCAN": 2.82, "HSE06": 2.83, "PBEsol": 2.63}], "agreement": {"margin": 0.1, "all methods": {"on_each_member's_sign": {"agree": 5, "disagree": 0, "too_close_to_tell": 1}, "on_each_pair's_order": {"agree": 12, "disagree": 0, "too_close_to_tell": 3}}, "PBEsol against r²SCAN": {"on_each_member's_sign": {"agree": 5, "disagree": 0, "too_close_to_tell": 1}, "on_each_pair's_order": {"agree": 12, "disagree": 0, "too_close_to_tell": 3}, "mean_difference": -0.02, "mean_absolute_difference_as_percent_of_the_mean_size": 6.8, "mean_absolute_difference_in_changes_between_members_as_percent_of_their_mean_size": 7.2}, "RPBE against r²SCAN": {"on_each_member's_sign": {"agree": 4, "disagree": 0, "too_close_to_tell": 1}, "on_each_pair's_order": {"agree": 8, "disagree": 0, "too_close_to_tell": 2}, "mean_difference": 0.006, "mean_absolute_difference_as_percent_of_the_mean_size": 4.4, "mean_absolute_difference_in_changes_between_members_as_percent_of_their_mean_size": 4.7}}}]}